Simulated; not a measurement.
{"formula": "Ga2SnTe", "space_group": "I-42d", "property": "band gap", "method": {"name": "HSE06, without phonons or spin–orbit coupling, but for the values that name the coupling", "program": "dft"}, "notes": ["The change that spin–orbit coupling makes to the gap is from HSE06 made self-consistent with it.", "In our tests on 16 gaps under 4 eV, HSE06 with the coupling was 0.2 eV narrower than measured on average, and it can be 1 eV narrower in an ionic crystal.", "The remaining notes are on the crystal's structure and ground state.", "The ground state's two gaps alone don't show whether spin–orbit coupling has inverted the bands."], "values": {"band_gap_eV": 0.7, "gap_type": "direct", "valence_top_at": "Γ", "conduction_bottom_at": "Γ", "least_direct_gap_eV": 0.7, "band_gap_with_spin_orbit_eV": 0.5, "least_direct_gap_with_spin_orbit_eV": 0.5}, "structure": {"cell": {"a": 6.162, "c": 12.424}, "sites": [["Ga", "8d", 0.2318, 0.25, 0.125], ["Sn", "4a", 0, 0, 0], ["Te", "4b", 0, 0, 0.5]], "relaxed_in": "r²SCAN+rVV10", "starting_structure": "a calculated one from the Alexandria database"}, "ground_state": {"method": "r²SCAN+rVV10", "program": "dft", "energy_above_hull_meV_per_atom": 41, "band_gap_eV": 0.38, "band_gap_with_spin_orbit_eV": 0.21, "magnetic_order": "none"}, "notes_on_the_results": {"on_the_method": {"known_error": "In our tests on 27 semiconductors to which it gave under 1 eV, HSE06 missed the measured gap by 0.2 eV on average."}}, "run_times": {"this_property": ["HSE06 single point with band energies (8 atoms, 75 k-points, bands at 2 k-points): 70 s on 16 vCPUs (Intel Xeon).", "HSE06+SOC single point (8 atoms, 75 k-points): 5.5 min on 16 vCPUs (Intel Xeon).", "HSE06+SOC single point with band energies (8 atoms, 75 k-points, bands at 3 k-points): 2.9 min on 32 vCPUs (AMD EPYC).", "Together these used 3.3 vCPU-hours."]}}